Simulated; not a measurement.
{"material": "amorphous SiO₂/largely crystalline HfO₂ with an oxide layer of 75% Tb and 25% Sc", "family": "dipole layers between amorphous silica and largely crystalline hafnia", "design": {"dopant": "Sc", "codopant": "Tb", "share": 75}, "added_cations_1e14_per_cm2": {"Sc": 1.81, "Tb": 5.44}, "method": "Learned potentials made this structure. NEP89 quenched the two films, and PET-MAD relaxed them, and then, with every mass set to 25 u, melted the middle of the stack at 5000 K, held it at 3200 K for 4.5 ps, cooled it to 1400 K in 9 ps and then to 100 K, and relaxed it. r²SCAN in our DFT code at 500 eV (PAW, Γ point, dipole correction) then relaxed it for up to 12 steps, towards 0.12 eV/Å. Atoms tagged 0 stayed where the potentials put them, and those tagged 2 moved as one body. The undoped stacks' and crystalline oxides' values were calculated beforehand in our DFT code, with the same PAW files. A threshold shift is the vacuum step of a blank, which is the same stack with a layer of HfO₂, less this stack's. The learned potential is poor for open 4f shells, so it melted Y in place of Tb, and only the DFT relaxation tells the two apart. There Tb is trivalent, with its 4f electrons held in the core, so their levels are left out of the gap.", "check_against_measurements": "This method missed its check: for six elements, differences between mean shifts were 0.32 V off, where 0.25 was allowed and predicting no change gives 0.44. That supports a large change's direction, and not its size. The other quantities are unchecked. Measured with Sc alone, in other stacks: −0.05 V for a whole film of its oxide, with fixed charge taken out (Adachi et al., ECS Transactions 11(4), 157, 2007). No measured shift was compared for Tb.", "limits": "There is no silicon channel, gate metal or fixed charge, and the layer was put at the interface by hand. The potentials have no explicit long-range electrostatics. PET-MAD's energies favour large dipoles more than r²SCAN's do, so it probably exaggerates differences between layers. The slab's free faces can set its gap. The melt's height is fixed by an assumed volume for each oxide, which the added thickness mostly repeats.", "note": "This is one small glass. Its step scatters from glass to glass by 0.6 to 1.2 V, depending on the layer, so only the mean of many is a prediction. A state's shares are as our DFT code divides it among the atoms, and another division would give other shares.", "caution": "Some of these results are doubtful; see the notes after them.", "zero_of_the_shifts": "The blank only adds HfO₂ to HfO₂, which should shift nothing, yet its vacuum step lies 0.26 ± 0.05 V from that of the stack with no layer, for an unknown cause. So the zero of these shifts is unsure by about that much, and those from the blank were mostly more negative than the measured ones. This layer's mean shift is negative from the blank and positive from the stack with no layer, so the calculation doesn't show which way it moves a threshold.", "threshold_shift_of_all_cells_V": {"mean": -0.254, "standard_error": 0.078, "cells": 127, "mean_from_the_stack_with_no_layer": 0.014}, "r2SCAN": {"vacuum_step_hafnia_less_silica_eV": -1.603, "slab_gap_eV": 4.257, "highest_filled_state_shares": {"Si": 0.03, "O": 0.94, "Hf": 0.0, "Tb": 0.02, "Sc": 0.0}, "lowest_empty_state_shares": {"Si": 0.0, "O": 0.4, "Hf": 0.6, "Tb": 0.01, "Sc": 0.0}, "threshold_shift_V": 0.641, "largest_force_left_eV_per_angstrom": 0.073, "dopants": {"Sc": {"effective_coordination_number": 4.26, "oxygen_bond_angstrom": 2.022, "share_of_its_oxygens_on_Si": 0.38, "share_of_its_oxygens_on_Hf": 0.62}, "Tb": {"effective_coordination_number": 5.52, "oxygen_bond_angstrom": 2.287, "share_of_its_oxygens_on_Si": 0.32, "share_of_its_oxygens_on_Hf": 0.68}}, "Si_O_Si_bridges": 43, "oxygens_on_one_Si": 10, "O_O_bonds": 0}, "structure_from_the_learned_potentials": {"cell_angstrom": [10.5, 10.5, 29.0], "elements": "Si O Si O O Si Si O Si O O O O Si O Si O O O O Si O Si O O Si Si Si O O O O Si O O Si O O O Si O O O Si O Si O O O O O O O Si Si O O O O O O O Si Si Si O Si O O Si O O Hf Hf Hf Hf Hf O O O Hf Hf O Hf Hf O O O O O O Hf O O O O O O Hf Hf O Hf O O O O O O Hf O O O Hf O Hf O Hf Hf O O O O O Hf O Hf O O O O O Hf Hf O Hf Hf O O O O O O O O Tb Tb O O Tb Tb O O O Sc O O O O O O Tb O Tb Sc", "tags": "11110010100100000000010111100001010100101010001010110011000111111111001122212222211122112112121211111212111212122212112122121212122112212111212211111111111111111111", "positions_angstrom": [[7.093, 4.773, 9.044], [4.58, 2.672, 11.998], [0.56, 2.132, 10.958], [0.567, 1.009, 12.152], [0.617, 8.298, 5.709], [5.634, 7.336, 8.389], [5.434, 4.073, 11.59], [6.863, 6.361, 8.839], [1.69, 10.296, 11.926], [8.092, 10.269, 7.785], [0.619, 5.64, 5.844], [5.131, 7.969, 9.763], [3.835, 1.949, 5.218], [0.667, 4.243, 6.674], [4.625, 6.351, 7.563], [8.202, 0.136, 6.19], [4.425, 3.103, 7.46], [7.179, 9.641, 5.379], [0.771, 4.534, 8.273], [8.822, 2.155, 8.419], [4.677, 1.736, 8.298], [5.95, 4.085, 10.027], [8.435, 2.931, 7.052], [3.814, 7.661, 11.882], [6.498, 4.145, 12.784], [3.087, 6.22, 11.592], [3.441, 1.876, 11.151], [1.352, 7.004, 6.305], [7.817, 1.752, 6.068], [5.42, 7.312, 5.217], [9.778, 3.491, 6.352], [1.245, 9.012, 12.717], [3.579, 0.453, 5.861], [10.184, 3.441, 11.27], [2.006, 3.444, 6.242], [5.373, 8.035, 11.387], [9.753, 10.49, 5.71], [1.272, 7.04, 7.938], [6.408, 7.012, 12.041], [5.799, 8.831, 5.783], [5.934, 9.557, 11.696], [2.869, 7.014, 5.756], [2.091, 2.74, 10.981], [7.788, 0.97, 8.833], [6.238, 1.427, 8.622], [0.658, 9.84, 6.206], [8.442, 4.561, 9.85], [2.009, 0.063, 5.652], [0.002, 6.049, 10.243], [0.725, 9.852, 7.815], [7.901, 0.351, 10.324], [8.442, 9.438, 12.683], [3.978, 0.544, 7.439], [3.627, 3.347, 6.064], [1.957, 5.229, 14.267], [1.983, 10.063, 10.324], [5.976, 8.555, 7.376], [4.214, 4.76, 5.465], [7.401, 4.099, 7.575], [1.919, 5.803, 12.68], [2.979, 3.991, 14.375], [3.979, 1.577, 9.716], [9.527, 4.891, 10.953], [1.181, 5.914, 9.109], [7.364, 10.402, 11.818], [4.263, 5.146, 11.712], [0.587, 10.125, 9.414], [9.041, 5.725, 12.215], [4.566, 9.791, 5.3], [4.319, 6.324, 5.96], [0.271, 1.252, 9.624], [2.488, 6.062, 10.065], [6.875, 4.424, 22.251], [9.462, 2.671, 23.35], [4.212, 9.674, 23.342], [8.018, 4.541, 17.299], [9.465, 9.671, 23.347], [8.316, 0.925, 23.775], [5.466, 6.172, 21.767], [2.744, 6.173, 21.962], [1.628, 4.424, 22.254], [5.378, 5.93, 19.6], [1.411, 4.368, 20.1], [0.108, 9.686, 19.665], [9.462, 6.17, 23.349], [5.506, 4.427, 23.726], [6.93, 2.769, 17.855], [4.297, 4.013, 19.46], [0.256, 7.926, 23.716], [2.037, 1.376, 15.204], [0.513, 4.686, 14.975], [1.629, 7.925, 22.246], [6.749, 8.24, 14.97], [8.314, 4.424, 23.778], [4.338, 1.356, 19.186], [0.255, 4.42, 23.724], [9.334, 4.845, 19.169], [1.166, 9.646, 18.006], [0.151, 6.761, 15.801], [8.511, 9.134, 14.866], [6.677, 6.028, 18.051], [6.878, 7.919, 22.248], [9.368, 7.965, 19.43], [2.742, 2.676, 21.966], [9.418, 0.704, 19.244], [7.517, 4.344, 15.386], [8.926, 6.394, 16.947], [0.217, 2.666, 21.768], [5.904, 2.676, 19.558], [7.996, 6.17, 21.956], [6.456, 7.917, 19.958], [5.463, 2.682, 21.766], [6.879, 0.924, 22.248], [2.741, 9.675, 21.954], [5.43, 9.839, 19.625], [5.505, 0.926, 23.715], [1.384, 10.163, 16.085], [2.68, 8.063, 18.178], [8.316, 7.917, 23.775], [6.73, 0.903, 20.154], [7.991, 2.676, 21.961], [3.065, 7.928, 23.773], [6.294, 9.522, 17.818], [4.212, 2.676, 23.352], [7.47, 0.428, 15.342], [1.626, 0.924, 22.248], [1.419, 7.912, 20.093], [3.065, 0.922, 23.773], [10.269, 0.902, 16.173], [0.214, 9.675, 21.762], [5.506, 7.924, 23.719], [7.81, 7.81, 18.138], [2.783, 2.611, 19.466], [3.065, 4.427, 23.783], [4.214, 6.175, 23.352], [0.247, 6.165, 19.562], [5.464, 9.67, 21.759], [9.46, 3.068, 17.247], [8.678, 9.138, 16.937], [6.736, 4.421, 20.19], [0.221, 6.169, 21.769], [1.491, 1.095, 20.155], [0.256, 0.919, 23.722], [7.988, 9.671, 21.966], [10.221, 2.82, 19.481], [5.392, 9.807, 15.789], [3.904, 6.592, 18.535], [9.228, 7.228, 14.277], [10.005, 7.906, 11.946], [6.806, 2.389, 14.297], [3.102, 0.695, 12.294], [0.256, 8.759, 15.363], [3.255, 9.189, 16.463], [0.653, 2.755, 16.136], [4.964, 1.374, 14.928], [10.139, 9.069, 10.148], [1.604, 2.722, 17.908], [3.665, 9.197, 19.408], [1.009, 6.715, 17.753], [2.084, 6.57, 15.157], [7.384, 6.056, 13.707], [7.167, 1.26, 12.612], [8.373, 0.916, 17.316], [3.409, 2.1, 14.053]]}, "structure_after_r2SCAN": {"cell_angstrom": [10.5, 10.5, 29.0], "elements": "Si O Si O O Si Si O Si O O O O Si O Si O O O O Si O Si O O Si Si Si O O O O Si O O Si O O O Si O O O Si O Si O O O O O O O Si Si O O O O O O O Si Si Si O Si O O Si O O Hf Hf Hf Hf Hf O O O Hf Hf O Hf Hf O O O O O O Hf O O O O O O Hf Hf O Hf O O O O O O Hf O O O Hf O Hf O Hf Hf O O O O O Hf O Hf O O O O O Hf Hf O Hf Hf O O O O O O O O Tb Tb O O Tb Tb O O O Sc O O O O O O Tb O Tb Sc", "tags": "11110010100100000000010111100001010100101010001010110011000111111111001122212222211122112112121211111212111212122212112122121212122112212111212211111111111111111111", "positions_angstrom": [[7.096, 4.778, 9.03], [4.532, 2.832, 11.963], [0.561, 2.185, 10.922], [0.579, 1.06, 12.11], [0.617, 8.298, 5.709], [5.634, 7.336, 8.389], [5.419, 4.202, 11.529], [6.863, 6.361, 8.839], [1.727, 10.368, 11.894], [8.092, 10.269, 7.785], [0.619, 5.64, 5.844], [5.131, 8.035, 9.727], [3.835, 1.949, 5.218], [0.667, 4.243, 6.674], [4.625, 6.351, 7.563], [8.202, 0.136, 6.19], [4.425, 3.103, 7.46], [7.179, 9.641, 5.379], [0.771, 4.534, 8.273], [8.822, 2.155, 8.419], [4.677, 1.736, 8.298], [5.93, 4.102, 9.978], [8.435, 2.931, 7.052], [3.812, 7.815, 11.831], [6.478, 4.328, 12.713], [3.105, 6.374, 11.502], [3.436, 1.962, 11.128], [1.352, 7.004, 6.305], [7.817, 1.752, 6.068], [5.42, 7.312, 5.217], [9.778, 3.491, 6.352], [1.282, 9.09, 12.692], [3.579, 0.453, 5.861], [10.169, 3.471, 11.286], [2.006, 3.444, 6.242], [5.368, 8.176, 11.336], [9.753, 10.49, 5.71], [1.272, 7.04, 7.938], [6.418, 7.183, 11.991], [5.799, 8.831, 5.783], [5.897, 9.704, 11.655], [2.869, 7.014, 5.756], [2.082, 2.819, 10.949], [7.788, 0.97, 8.833], [6.238, 1.427, 8.622], [0.658, 9.84, 6.206], [8.431, 4.575, 9.86], [2.009, 0.063, 5.652], [0.007, 6.057, 10.228], [0.725, 9.852, 7.815], [7.944, 0.369, 10.305], [8.433, 9.611, 12.634], [3.978, 0.544, 7.439], [3.627, 3.347, 6.064], [2.034, 5.495, 14.166], [2.004, 10.117, 10.297], [5.976, 8.555, 7.376], [4.214, 4.76, 5.465], [7.401, 4.099, 7.575], [1.921, 5.986, 12.571], [3.107, 4.315, 14.305], [3.981, 1.61, 9.716], [9.52, 4.924, 10.953], [1.177, 5.921, 9.093], [7.338, 10.532, 11.78], [4.286, 5.312, 11.605], [0.604, 10.177, 9.395], [9.049, 5.776, 12.205], [4.566, 9.791, 5.3], [4.319, 6.324, 5.96], [0.304, 1.31, 9.582], [2.502, 6.151, 9.999], [6.937, 4.828, 21.984], [9.524, 3.074, 23.082], [4.274, 10.077, 23.075], [8.06, 4.871, 17.148], [9.526, 10.074, 23.08], [8.377, 1.328, 23.508], [5.528, 6.575, 21.499], [2.806, 6.576, 21.694], [1.69, 4.827, 21.986], [5.402, 6.305, 19.338], [1.479, 4.759, 19.847], [0.107, 10.001, 19.41], [9.523, 6.573, 23.081], [5.568, 4.83, 23.458], [6.919, 3.125, 17.595], [4.339, 4.421, 19.209], [0.318, 8.329, 23.448], [2.031, 1.721, 15.016], [0.582, 4.958, 14.836], [1.69, 8.328, 21.978], [6.862, 8.423, 14.966], [8.376, 4.827, 23.51], [4.377, 1.74, 18.945], [0.317, 4.823, 23.456], [9.385, 5.196, 18.947], [1.203, 10.031, 17.777], [0.213, 7.036, 15.628], [8.587, 9.386, 14.764], [6.694, 6.382, 17.8], [6.939, 8.322, 21.98], [9.405, 8.282, 19.232], [2.803, 3.079, 21.698], [9.465, 1.05, 19.05], [7.609, 4.612, 15.24], [8.973, 6.732, 16.762], [0.279, 3.069, 21.5], [5.929, 3.065, 19.309], [8.058, 6.573, 21.688], [6.509, 8.31, 19.702], [5.524, 3.085, 21.499], [6.94, 1.327, 21.98], [2.803, 10.078, 21.687], [5.462, 10.244, 19.368], [5.566, 1.329, 23.447], [1.39, 10.489, 15.856], [2.718, 8.438, 17.94], [8.377, 8.32, 23.508], [6.79, 1.304, 19.879], [8.053, 3.079, 21.693], [3.127, 8.331, 23.505], [6.321, 9.903, 17.577], [4.274, 3.079, 23.084], [7.503, 0.635, 15.153], [1.688, 1.327, 21.98], [1.48, 8.292, 19.839], [3.127, 1.326, 23.506], [10.245, 1.204, 15.932], [0.276, 10.078, 21.494], [5.568, 8.328, 23.451], [7.834, 8.152, 17.921], [2.826, 3.012, 19.201], [3.126, 4.83, 23.515], [4.275, 6.578, 23.084], [0.277, 6.533, 19.332], [5.526, 10.073, 21.492], [9.474, 3.369, 17.07], [8.763, 9.508, 16.845], [6.792, 4.805, 19.914], [0.283, 6.572, 21.501], [1.56, 1.514, 19.902], [0.317, 1.322, 23.454], [8.05, 10.074, 21.698], [10.292, 3.156, 19.243], [5.418, 10.046, 15.558], [3.969, 6.981, 18.232], [9.297, 7.466, 14.113], [10.026, 7.967, 11.906], [6.886, 2.622, 14.192], [3.118, 0.794, 12.273], [0.249, 9.035, 15.242], [3.248, 9.512, 16.211], [0.639, 3.054, 15.918], [5.014, 1.676, 14.85], [10.144, 9.134, 10.115], [1.621, 3.09, 17.665], [3.711, 9.588, 19.146], [1.063, 7.072, 17.548], [2.15, 6.864, 15.004], [7.415, 6.275, 13.678], [7.098, 1.432, 12.482], [8.352, 1.25, 17.152], [3.483, 2.416, 13.965]]}, "notes_on_the_results": {"known_limit": "Where our DFT code holds a lanthanide's 4f shell in the core, it uses pslibrary's PAW files with an added f projector. That projector was set by agreement with VASP, so a repeat in VASP isn't wholly independent. "}, "run_times": ["melt and quench of 2 cells with the learned potential PET-MAD, 64 runs (164 atoms): 1,965 to 4,419 s each on 4 vCPUs (AMD EPYC, Intel Xeon).", "r²SCAN relaxation in our DFT code, 128 runs (164 atoms): 109 to 863 s each on 16 vCPUs (AMD EPYC, Intel Xeon).", "HSE06 single point in our DFT code, 4 runs (164 atoms): 542 to 845 s each on 16 vCPUs (AMD EPYC, Intel Xeon)."]}